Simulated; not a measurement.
{"formula": "YPt2Sn", "space_group": "Cmcm", "property": "optical response and colour of a metal", "method": {"name": "r²SCAN", "program": "dft", "known_error": "In our tests on 21 metals, its reflectance near 633 nm missed the measured one by 4 percentage points in the median, but by 19 to 28 in copper, TiN and AuAl₂, and in an earlier test by 38 in VN."}, "notes": ["The spectrum is that of independent particles, without local fields or spin–orbit coupling. The free electrons' damping isn't calculated, but taken as 0.1 eV. The transitions between bands are smeared by 0.1 eV, and their lifetimes, which would smooth peaks and dips, are left out.", "A reflectance is a flat surface's at normal incidence, and the colour is that of its mirror reflection in daylight. They and ε are means over polarisations. The film is free-standing and has that mean ε, and the sunlight is AM1.5G. The sphere is far smaller than the wavelength, and a value for a range is a mean over photon energy.", "The lowest plasmon is taken as the first energy at which ε₁ rises through zero with an ε₂ under 2, or under 5 if that zero is sharp. The strongest peak of energy loss can lie far higher. Over 8 eV ε₁ often grazes zero, so the plasmon can be many eV wide, and another zero could have counted. Its energy hasn't been tested against measurement."], "caution": "The crystal's structure or ground state is in some doubt; see the notes after the results.", "structure": {"cell": {"a": 3.799, "b": 11.64, "c": 7.297}, "sites": [["Y", "4c", 0, 0.0361, 0.25], ["Pt", "8f", 0, 0.3799, 0.0531], ["Sn", "4c", 0, 0.7599, 0.25]], "relaxed_in": "r²SCAN", "starting_structure": "a calculated one from the Alexandria database"}, "values": {"unscreened_plasma_energy_of_free_electrons_eV": 3.87, "least_unscreened_plasma_energy_over_polarisations_eV": 3.0, "polarisation_of_plasmon_and_onset": "along a", "lowest_plasmon_eV": 13.07, "interband_onset_eV": null, "reflectance_percent": {"450 nm": 47, "550 nm": 46, "633 nm": 50, "650 nm": 52}, "permittivity_at_633_nm": {"ε1": -0.87, "ε2": 16}, "interband_ε2": {"0.5 eV": 35, "0.75 eV": 35, "1 eV": 31, "1.25 eV": 31, "1.5 eV": 23, "2 eV": 15, "3 eV": 11, "5 eV": 9.1}, "plasmonic_quality_−ε1/ε2_at_633_nm": 0.05, "colour_CIELAB": {"L*": 74, "a*": 1, "b*": 0, "C*": 1}, "sunlight_absorbed_by_an_opaque_piece_percent": 45, "daylight_through_a_10_nm_film_percent": 29, "width_of_hyperbolic_range_eV": 0.0, "absorption_of_a_small_sphere_in_water_um2_per_um3": {"400 to 700 nm": 16, "700 to 1350 nm": 5.8}, "mean_interband_ε2_from_800_to_2500_nm": 32}, "ground_state": {"method": "r²SCAN", "program": "dft", "energy_above_hull_meV_per_atom": 48, "magnetic_order": "none"}, "notes_on_the_results": {"notes": ["The free electrons' plasma energy is 3.87 eV (5.0 along a, 3.0 along b and 3.2 along c). The plasmon is given for light polarised along a, where the crystal conducts best. That polarisation's ε₁ first rises through zero at 1.92 eV, but with an ε₂ of 11 that is too damped to count as a plasmon. The lowest zero that is sharp, or has little loss, is the plasmon at 13.07 eV.", "Up to 8 eV, the mean ε₂ of the transitions between bands has a local peak of 38 at 0.6 eV. For light polarised along a, the ε₂ of the transitions between bands is already over 1 at 0.3 eV, the lowest energy that is looked at, so no onset is given. A clear window, in which it stays under 1 just above the plasmon, is looked for only where the plasmon lies under 5 eV.", "At 633 nm, by axis, ε is 0.47 + 11i along a, −6.4 + 23i along b and 3.4 + 15i along c. Depending on the polarisation, it reflects 42% along a, 62% along b and 46% along c, a contrast of 19 points by the unrounded values.", "The absorption of a small sphere of it in water has no strong, clear peak between 0.5 and 5 eV, but rises to 54 μm² per μm³ by 5 eV. The sphere's plasmon needs ε₁ near −3.5 and a small ε₂.", "From 0.41 eV to 3.39 eV, ε₁ is negative for one polarisation and positive for another, and that is the widest of several such stretches. But to count as hyperbolic it has to be larger in size than ε₂ in both, and no such range is 0.05 eV wide. Within that stretch it comes nearest at 0.61 eV, where ε is −37 + 44i along a, 21 + 26i along b and 0.31 + 62i along c.", "The remaining notes are on the crystal's structure and ground state.", "The crystal lies 48 meV per atom above another structure of this formula, one from the Materials Project in space group P6_3/mmc."]}, "run_times": {"this_property": ["r²SCAN single point with independent-particle optics (8 atoms, 400 k-points, 141 bands, k·p interpolation between the k-points): 4.0 min on 4 vCPUs (Intel Xeon)."]}}